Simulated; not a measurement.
{"formula": "Sr4P2O", "space_group": "I4/mmm", "property": "Seebeck coefficient against doping and temperature", "of": {"carriers": "electrons"}, "method": {"name": "Boltzmann equation at a constant relaxation time, on HSE06's bands with spin–orbit coupling, as our own script fitted them to its levels and r²SCAN's", "program": "The DFT code and BoltzTraP2 26.3.1"}, "notes": ["BoltzTraP2 interpolated the bands from 113 k-points that symmetry leaves distinct, and misses further points near the edges by about 2 meV.", "Each mass is that of one parabolic band with as many electrons and the same conductivity or Seebeck coefficient.", "The values without an axis are for grains of all orientations side by side.", "While one sign of carrier conducts, the coefficient depends on how the relaxation time changes with energy, and not on its length. The second set of values has scattering in proportion to the density of states, which in doped crystals missed measurements by more, nearly always falling short, and sometimes had the wrong sign.", "The highest power factor is sought among the dopings of 10¹⁷ to 10²¹ per cm³ that give the coefficient the carriers' own sign, and leave the Fermi level within 0.5 eV of the gap.", "Doping only moves the Fermi level in the static crystal's bands, which is crude at 10²¹ per cm³. Phonon drag and polarons are left out, and whether the crystal can be so doped or so heated isn't calculated.", "The remaining notes are on the crystal's structure and ground state.", "The gap in r²SCAN+rVV10 is typically 20 to 30% too narrow, by our tests."], "caution": "Some of these results are doubtful; see the notes after them.", "values": {"net_doping_per_cm3": [1e+18, 1e+19, 1e+20, 1e+21], "seebeck_coefficient_microvolt_per_K": {"300 K": [-360, -175, -50, null], "600 K": [-452, -258, -97, null], "900 K": [-507, -311, -137, null]}, "seebeck_coefficient_with_scattering_by_density_of_states_microvolt_per_K": {"300 K": [-308, -131, -23, null], "600 K": [-396, -205, -50, null], "900 K": [-447, -252, -78, null]}, "seebeck_coefficient_by_axis_microvolt_per_K": {"a": {"300 K": [-360, -175, -50, null], "600 K": [-451, -258, -97, null], "900 K": [-508, -312, -139, null]}, "c": {"300 K": [-362, -177, -52, null], "600 K": [-454, -260, -95, null], "900 K": [-503, -306, -123, null]}}, "conductivity_over_relaxation_time_1e18_per_ohm_m_s": {"300 K": [0.087, 0.85, 7.3, null], "600 K": [0.081, 0.79, 6.9, null], "900 K": [0.074, 0.73, 6.4, null]}, "conductivity_over_relaxation_time_by_axis_1e18_per_ohm_m_s": {"a": {"300 K": [0.11, 1.1, 9.5, null], "600 K": [0.11, 1.0, 9.0, null], "900 K": [0.096, 0.95, 8.4, null]}, "c": {"300 K": [0.033, 0.33, 3.0, null], "600 K": [0.031, 0.31, 2.8, null], "900 K": [0.029, 0.28, 2.5, null]}}, "fermi_level_above_the_conduction_band_bottom_eV": {"300 K": [-0.04, 0.03, 0.2, null], "600 K": [-0.14, -0.01, 0.18, null], "900 K": [-0.27, -0.08, 0.16, null]}, "conductivity_mass_in_electron_masses": {"300 K": [0.32, 0.33, 0.39, null], "600 K": [0.35, 0.35, 0.41, null], "900 K": [0.38, 0.39, 0.44, null]}, "seebeck_mass_in_electron_masses": {"300 K": [0.35, 0.36, 0.37, null], "600 K": [0.36, 0.36, 0.37, null], "900 K": [0.37, 0.37, 0.38, null]}, "highest_power_factor_over_relaxation_time_1e10_W_per_m_K2_s": {"300 K": 2.7, "600 K": 7.1, "900 K": 12}, "doping_at_that_power_factor_per_cm3": {"300 K": 2e+19, "600 K": 5e+19, "900 K": 9e+19}, "seebeck_coefficient_at_that_power_factor_microvolt_per_K": {"300 K": -135, "600 K": -143, "900 K": -146}, "gap_of_these_bands_eV": 1.9}, "structure": {"cell": {"a": 4.785, "c": 15.935}, "sites": [["Sr", "4c", 0, 0.5, 0], ["Sr", "4e", 0, 0, 0.1748], ["P", "4e", 0, 0, 0.3647], ["O", "2a", 0, 0, 0]], "relaxed_in": "r²SCAN+rVV10", "starting_structure": "a calculated one from the Materials Project"}, "ground_state": {"method": "r²SCAN+rVV10", "program": "dft", "energy_above_hull_meV_per_atom": 0, "magnetic_order": "none"}, "notes_on_the_results": {"notes": ["The bands are r²SCAN's, corrected by a fit to HSE06's own levels at 56 k-points. Near the edges the fit misses a point that is left out of it by about 4 meV, on average.", "The bands have a gap of 1.90 eV, against a gap of 1.54 eV in r²SCAN with spin–orbit coupling.", "Within 0.3 eV of their bottom, the conduction bands have minima at the zone-boundary point k = (0, 0, 1) (one valley). Here k is in the reciprocal axes of the conventional cell. Valleys with a barrier of under 15 meV between them count as one.", "A null Seebeck coefficient at one doping is where the Fermi level would lie over 0.5 eV beyond the gap, which wasn't calculated."], "on_the_method": {"known_error": "In our only tests with gaps over 1 eV in r²SCAN, on three oxides and TiCoSb, whose gaps reach 2.2 eV, it fell short of all 14 measured coefficients, typically by a third."}}, "run_times": {"this_property": ["r²SCAN single point, 2 runs (7 atoms): 5 s (75 k-points) and 6 s (243 k-points) on 4 vCPUs (Intel Xeon).", "r²SCAN single point with band energies, 2 runs (7 atoms, 75 k-points): 3 s (bands at 6 k-points) and 8 s (bands at 39 k-points) on 4 vCPUs.", "r²SCAN+SOC single point with band energies, 3 runs (7 atoms, 75 k-points): from 7 s (bands at 35 k-points) to 12 s (bands at 58 k-points) on 16 vCPUs (AMD EPYC), summing to 28 s.", "r²SCAN+SOC single point with band energies, 2 runs (7 atoms, 75 k-points): 12 s (bands at 14 k-points) and 13 s (bands at 8 k-points) on 4 vCPUs (AMD EPYC).", "Gaussian-process model of a hybrid's correction to the bands, 3 runs: 1 to 2 s each on 4 vCPUs (AMD EPYC), summing to 4 s.", "HSE06+SOC single point with band energies, 2 runs (7 atoms, 32 k-points, light settings): 63 s (bands at 20 k-points) and 95 s (bands at 28 k-points) on 16 vCPUs (AMD EPYC).", "BoltzTraP2, band interpolation and Boltzmann transport (7 atoms, 9 bands, 113 irreducible k-points): 4 s on 4 vCPUs (AMD EPYC).", "BoltzTraP2, band interpolation and search for valleys (7 atoms, 9 bands, 113 irreducible k-points): 4 s on 4 vCPUs (AMD EPYC).", "Together these used 54 vCPU-minutes."]}}